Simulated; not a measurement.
{"material": "bilayer Ca₂CuO₂Br₂", "family": "bilayers of layered halides, oxides and other crystals", "design": {"layer": "Ca2CuO2Br2"}, "joint": "bilayer Ca₂CuO₂Br₂", "method": "Two layers in vacuum, at 0 K, with their atoms and lattice relaxed in r²SCAN+rVV10 (PAW, 500 eV, and 700 eV for the lattice). They are also pressed up to 1.2 Å closer and relaxed again, and the lower minimum is kept. Stiffnesses are those between the layers' centres of mass, with each plane of atoms free to move as a whole, and that for shear is the mean of two directions. The parted layers keep the joint's lattice. Where a crystal has two unlike gaps that alternate, only one is calculated. Band gaps are found on a k-mesh, where any spin–orbit shift is r²SCAN's, and any shift to HSE06 is interpolated from a mesh that may be coarser. Energies and forces have no spin–orbit coupling or dipole correction. No other stacking, magnetic order or charge-density wave is sought.", "check_against_measurements": {"summary": "The gap was compared with those of 43 bulk crystals (Crystallography Open Database), 36 of them with halogens outermost. On the 40 that gave a value it was 0.02 Å too wide on average, and 0.11 Å off in a change between two of them, against 1.0 Å for predicting none. Only three had gaps under 2 Å, which came out about 0.16 Å too narrow, and without them the error is 0.09 Å against 0.46. All but one had at most 8 atoms in a layer's cell, as only half of the list does. The comparison leaves out hydroxides, which are unchecked, and five layers with pnictogens outermost that had been compared earlier, one of which was 1.1 Å wider than its bulk crystal. The stiffnesses were compared with 13 crystals' each, nearly all from a bulk crystal's elastic constants or vibrations, which needn't be a bilayer's. A change in the shear stiffness was off by a factor of 2.3, against 2.7 for predicting none, and one in the normal stiffness by a factor of 2.6, which is no better than predicting none. Without that same pnictogen the factors are 1.5 and 1.9. The work of separation is unchecked.", "properties": {"gap between the layers": {"bar": "met", "least_change_taken_as_resolved": "0.35 Å"}}, "failed": {"normal stiffness": "an error in a change of 0.96 in the logarithm, against a bar of 0.25 and 0.88 for predicting no change"}}, "caution": "Some of these results are doubtful; see the notes after them.", "start": "The layers began as they lie in a measured crystal, of space group 139 (the Crystallography Open Database's entry 2002175; Grande and Müller-Buschbaum, Zeitschrift für anorganische und allgemeine Chemie, 1977). Their gap began at 2.74 Å. Once relaxed, they were pressed 1.1 Å closer and relaxed again, which led to the same energy, within 0.002 J/m².", "spins": "The calculation has no spin polarisation, since parallel spins didn't lower the energy of one layer, as it began, by over 5 meV a cell.", "k_mesh": [14, 14], "values": {"normal_stiffness_GPa_per_nm": 36.8, "breathing_mode_per_cm": 23.3, "breathing_mode_share_of_rigid_motion": 0.99, "shear_stiffness_GPa_per_nm": 26.6, "shear_modes_per_cm": [19.6, 19.6], "gap_between_outermost_nuclei_angstrom": 2.724, "nearest_atoms": "Br–Br", "nearest_distance_angstrom": 3.84, "work_of_separation_J_per_m2": 0.28, "rigid_pull_angstrom_and_J_per_m2": [[-0.3605, 0.0393], [-0.1805, 0.0086], [-0.0005, 0.0], [0.1795, 0.0064], [0.3595, 0.0221], [0.5395, 0.043], [0.7195, 0.066], [0.8995, 0.0892], [1.0795, 0.1113]], "one_layer_as_it_lies_in_the_joint": {"method": "r²SCAN+rVV10 without spin–orbit coupling", "band_gap_eV": 0}, "bilayer": {"method": "r²SCAN+rVV10 without spin–orbit coupling", "band_gap_eV": 0}}, "structure_before_relaxing": {"lattice_angstrom": [[3.875, 0.0, 0.0], [0.0, 3.875, 0.0], [0.0, 0.0, 29.16]], "symbols": ["Ca", "O", "O", "Cu", "Br", "Ca", "Br", "Ca", "O", "O", "Cu", "Br", "Ca", "Br"], "positions_angstrom": [[0.0, 0.0, 8.705], [0.0, 1.938, 10.264], [1.938, 0.0, 10.264], [1.938, 1.938, 10.264], [1.938, 1.938, 7.317], [0.0, 0.0, 11.823], [1.938, 1.938, 13.211], [1.938, 1.938, 17.337], [1.938, 0.0, 18.896], [0.0, 1.938, 18.896], [0.0, 0.0, 18.896], [0.0, 0.0, 15.949], [1.938, 1.938, 20.455], [0.0, 0.0, 21.843]], "layer": [0, 0, 0, 0, 0, 0, 0, 1, 1, 1, 1, 1, 1, 1]}, "structure": {"lattice_angstrom": [[3.8324, 0.0, 0.0], [0.0, 3.8324, 0.0], [0.0, 0.0, 29.16]], "symbols": ["Ca", "O", "O", "Cu", "Br", "Ca", "Br", "Ca", "O", "O", "Cu", "Br", "Ca", "Br"], "positions_angstrom": [[0.0, 0.0, 8.707], [0.0, 1.916, 10.254], [1.916, 0.0, 10.254], [1.916, 1.916, 10.25], [1.916, 1.916, 7.267], [0.0, 0.0, 11.804], [1.916, 1.916, 13.218], [1.916, 1.916, 17.356], [1.916, 0.0, 18.907], [0.0, 1.916, 18.907], [0.0, 0.0, 18.91], [0.0, 0.0, 15.942], [1.916, 1.916, 20.453], [0.0, 0.0, 21.894]], "layer": [0, 0, 0, 0, 0, 0, 0, 1, 1, 1, 1, 1, 1, 1]}, "notes_on_the_results": {"warnings": ["The lack of a band gap may be false. Many crystals with a partly filled d shell owe theirs to opposed spins, ordered orbitals or a distortion, and none of those was sought."]}, "run_times": ["r²SCAN+rVV10 single points, 2 runs (7 atoms): 4 to 33 s each on 16 vCPUs (AMD EPYC, Intel Xeon).", "r²SCAN+rVV10 relaxation of the lattice in the DFT code, 2 runs (14 atoms): 84 to 156 s each on 16 vCPUs (AMD EPYC, Intel Xeon).", "r²SCAN+rVV10 relaxation, 3 runs (7 to 14 atoms): 14 to 25 s each on 16 vCPUs (AMD EPYC).", "r²SCAN+rVV10 single points, 9 runs (14 atoms): 34 to 362 s each on 16 vCPUs (AMD EPYC, Intel Xeon).", "r²SCAN+rVV10 band edges, 2 runs (7 to 14 atoms): 6 to 14 s each on 16 vCPUs (AMD EPYC)."]}